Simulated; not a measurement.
{"material": "amorphous CaHfO₃ on Si", "family": "amorphous insulators on silicon, germanium and other cubic channels", "design": {"channel": "Si", "host": "Hf", "guest": "Ca", "share": 0.5, "nitrogen": 0}, "what": "one periodic stack of amorphous CaHfO₃ and Si(001), with two interfaces", "formula": "Ca23Hf23O85Si88", "method": "A stack is periodic, with two abrupt interfaces on Si(001), and has no native oxide, interlayer, hydrogen or fixed charge. The insulator has just enough extra anions to take the electrons of the faces' cut bonds. The insulator was melted and quenched between the faces by the learned potential PET-MAD, with every mass set to 25 u, under restraints that keep the channel whole, its back bonds free of anions, the anions apart and the film unpolarised. Then r²SCAN relaxed it for up to about eight steps at one k-point, with the channel's inner planes held, and lined up the two sides by the potentials at their atoms. The insulator's edges are medians over 6 cells of the glass alone, which PET-MAD quenched and r²SCAN relaxed. They are from PBE0 with 1/ε∞ of exact exchange, in one snapshot of PET-MAD's zero-point and 300 K vibrations. The channel's edges are HSE06's at r²SCAN's lattice, with the valence edge raised as spin–orbit coupling raises r²SCAN's. The code is our DFT code, but for the channel's lattice and spin–orbit shift and the glass's ε∞, which are VASP's.", "check_against_measurements": {"summary": "This method failed its check, against internal photoemission from one group on 12 channels and photoemission from seven groups on silicon. Between channels, a change in the insulator's conduction edge over the channel's valence edge was 0.68 eV off (root mean square), where 0.5 was allowed and predicting no change gives 0.70. A change of insulator was 0.69 eV off for electrons, against 0.64, and 0.87 for holes, against 0.92. Without silica, both were about twice as far off as predicting no change. Against internal photoemission, the conduction edges of insulators other than silica lay 0.5 eV too low on silicon, on average, and 0.5 eV too high on germanium. Barriers for holes were 0.7 eV too high on average, and Al₂O₃'s and HfO₂'s on silicon 0.9 to 2.3 eV too high. Nine of the alloy channels weren't compared, SiGe among them. The channel's gap, which the barrier for electrons subtracts, is unchecked, as are the density, the permittivity and the bonds.", "properties": {}}, "caveats": ["The potential feels no long-range field, and it sets where the ions near the interface end up, and so the interface's dipole. Melting eight pairs again in r²SCAN moved their mean barriers by up to 0.7 eV, and the standard errors leave that out.", "A stack has a gap if r²SCAN gives it over 0.3 eV at its one k-point. The others are averaged in, and the mean is unsound if they are the majority.", "By our own rule, a cell is partly crystallised if its cations' strongest Bragg peak is over half a perfect crystal's. Glassy ones have 0.15 to 0.4 of it, and some lie between.", "The hybrid's gaps of these glasses can miss those of real films by about 2 eV either way. Silica's is 9.9 eV against a measured 8.9 (Afanas'ev and Stesmans, 2000)."], "against_photoemission": "This very pair wasn't compared. In the check's Al₂Hf₂O₇ on Si, the insulator's conduction edge over the channel's valence edge is 0.76 eV below one group's measured value, and the barrier for holes is 1.77 eV above one group's measured value. In the check's HfO₂ on Si, the insulator's conduction edge over the channel's valence edge is 0.65 eV below the median of 3 series of measurements (whose values span 0.1 eV), and the barrier for holes is 1.12 eV above the median of 6 series of measurements (whose values span 0.6 eV). In the check's Hf₀.₇Si₀.₃O₂ on Si, the insulator's conduction edge over the channel's valence edge is 0.37 eV below the median of 2 series of measurements (whose values span 0.5 eV), and the barrier for holes is 1.20 eV above the median of 2 series of measurements (whose values span 0.6 eV). In the check's Hf₀.₉Si₀.₁O₂ on Si, the insulator's conduction edge over the channel's valence edge is 0.25 eV below one group's measured value, and the barrier for holes is 0.63 eV above one group's measured value. This design may miss by another amount.", "this_stack": {"electron_barrier_ev": 2.017, "hole_barrier_ev": 2.809, "r2scan_gap_at_one_k_point_ev": 0.339}, "mean_of_all_stacks": {"electron_barrier_ev": 1.688, "hole_barrier_ev": 3.138, "percent_with_a_gap": 100.0}, "partly_crystallised": false, "strongest_bragg_peak_of_the_cations": 0.261, "mean_atom_of_the_channel_faces": {"bonds_to_insulator_anions": 1.938, "bonds_to_insulator_cations": 0.0, "bonds_along_the_face": 0.0, "share_with_under_four_bonds": 0.062}, "largest_force_left_ev_angstrom": 0.489, "quench_ps": 13.8, "structure_from_learned_potential": {"lattice_angstrom": [[10.88, 0.0, 0.0], [0.0, 10.88, 0.0], [0.0, 0.0, 32.2]], "sites_fractional": [["Si", 0.9715, 0.9742, 0.4251], ["Si", 0.2654, 0.2713, 0.4208], ["Si", 0.022, 0.5116, 0.4201], ["Si", 0.2185, 0.7314, 0.4262], ["Si", 0.5121, 0.0213, 0.4227], ["Si", 0.7247, 0.2259, 0.4269], ["Si", 0.4801, 0.4794, 0.4235], ["Si", 0.7656, 0.7625, 0.4192], ["Si", 0.128, 0.3757, 0.3772], ["Si", 0.376, 0.1288, 0.3789], ["Si", 0.1204, 0.8751, 0.3814], ["Si", 0.3723, 0.6295, 0.384], ["Si", 0.6237, 0.3713, 0.3813], ["Si", 0.8712, 0.1239, 0.3832], ["Si", 0.6218, 0.8774, 0.3808], ["Si", 0.8788, 0.6225, 0.3783], ["Si", 0.9975, 0.247, 0.339], ["Si", 0.2485, 0.9998, 0.3389], ["Si", 0.0013, 0.7518, 0.3371], ["Si", 0.254, 0.5045, 0.3378], ["Si", 0.5007, 0.2513, 0.3369], ["Si", 0.7498, 0.0008, 0.3384], ["Si", 0.4982, 0.749, 0.3396], ["Si", 0.748, 0.4977, 0.3386], ["Si", 0.125, 0.125, 0.2956], ["Si", 0.375, 0.375, 0.2956], ["Si", 0.125, 0.625, 0.2956], ["Si", 0.375, 0.875, 0.2956], ["Si", 0.625, 0.125, 0.2956], ["Si", 0.875, 0.375, 0.2956], ["Si", 0.625, 0.625, 0.2956], ["Si", 0.875, 0.875, 0.2956], ["Si", 0.0, 0.0, 0.2534], ["Si", 0.25, 0.25, 0.2534], ["Si", 0.0, 0.5, 0.2534], ["Si", 0.25, 0.75, 0.2534], ["Si", 0.5, 0.0, 0.2534], ["Si", 0.75, 0.25, 0.2534], ["Si", 0.5, 0.5, 0.2534], ["Si", 0.75, 0.75, 0.2534], ["Si", 0.125, 0.375, 0.2112], ["Si", 0.375, 0.125, 0.2112], ["Si", 0.125, 0.875, 0.2112], ["Si", 0.375, 0.625, 0.2112], ["Si", 0.625, 0.375, 0.2112], ["Si", 0.875, 0.125, 0.2112], ["Si", 0.625, 0.875, 0.2112], ["Si", 0.875, 0.625, 0.2112], ["Si", 0.0, 0.25, 0.1689], ["Si", 0.25, 0.0, 0.1689], ["Si", 0.0, 0.75, 0.1689], ["Si", 0.25, 0.5, 0.1689], ["Si", 0.5, 0.25, 0.1689], ["Si", 0.75, 0.0, 0.1689], ["Si", 0.5, 0.75, 0.1689], ["Si", 0.75, 0.5, 0.1689], ["Si", 0.125, 0.125, 0.1267], ["Si", 0.375, 0.375, 0.1267], ["Si", 0.125, 0.625, 0.1267], ["Si", 0.375, 0.875, 0.1267], ["Si", 0.625, 0.125, 0.1267], ["Si", 0.875, 0.375, 0.1267], ["Si", 0.625, 0.625, 0.1267], ["Si", 0.875, 0.875, 0.1267], ["Si", 0.9988, 0.0065, 0.0831], ["Si", 0.2473, 0.249, 0.0828], ["Si", 0.0042, 0.4988, 0.0831], ["Si", 0.2477, 0.75, 0.0833], ["Si", 0.5068, 0.9948, 0.0844], ["Si", 0.7465, 0.2536, 0.0834], ["Si", 0.4989, 0.5051, 0.0844], ["Si", 0.7541, 0.745, 0.0839], ["Si", 0.1179, 0.3701, 0.0375], ["Si", 0.3854, 0.1248, 0.0437], ["Si", 0.1272, 0.8815, 0.0413], ["Si", 0.3705, 0.6215, 0.04], ["Si", 0.6318, 0.3931, 0.0416], ["Si", 0.8675, 0.1287, 0.0395], ["Si", 0.629, 0.8651, 0.0408], ["Si", 0.8893, 0.6317, 0.0407], ["Si", 0.9606, 0.2708, 0.9926], ["Si", 0.2843, 0.9788, 0.0018], ["Si", 0.9875, 0.7802, 0.9961], ["Si", 0.2683, 0.476, 0.9971], ["Si", 0.4895, 0.2772, 0.0047], ["Si", 0.7657, 0.9783, 0.9986], ["Si", 0.4836, 0.7584, 0.9985], ["Si", 0.7799, 0.4994, 0.9974], ["O", 0.3151, 0.624, 0.866], ["O", 0.646, 0.2045, 0.6134], ["O", 0.443, 0.7161, 0.7927], ["O", 0.6695, 0.7565, 0.5784], ["O", 0.8503, 0.3323, 0.6166], ["O", 0.3157, 0.0592, 0.6433], ["Ca", 0.7208, 0.2813, 0.5515], ["O", 0.9343, 0.9588, 0.7384], ["O", 0.5442, 0.3082, 0.8362], ["O", 0.3902, 0.8751, 0.9876], ["Ca", 0.2154, 0.2428, 0.6777], ["O", 0.5463, 0.4064, 0.5534], ["O", 0.9378, 0.1798, 0.6687], ["O", 0.0301, 0.7434, 0.558], ["O", 0.4872, 0.1938, 0.7606], ["O", 0.865, 0.3833, 0.9817], ["O", 0.2398, 0.7919, 0.4704], ["Hf", 0.65, 0.6642, 0.9118], ["O", 0.2855, 0.7054, 0.6873], ["Ca", 0.485, 0.5225, 0.8248], ["O", 0.1794, 0.6691, 0.7874], ["O", 0.6792, 0.8429, 0.8947], ["O", 0.2038, 0.2189, 0.4622], ["O", 0.3171, 0.8031, 0.6074], ["Hf", 0.5518, 0.2941, 0.9022], ["O", 0.1699, 0.8852, 0.8596], ["O", 0.3786, 0.3442, 0.903], ["Ca", 0.6284, 0.8766, 0.7181], ["O", 0.0056, 0.2118, 0.9491], ["Hf", 0.3671, 0.0254, 0.7562], ["O", 0.7287, 0.0643, 0.6866], ["Ca", 0.9385, 0.4765, 0.6686], ["O", 0.8916, 0.1445, 0.5451], ["O", 0.7018, 0.0245, 0.9559], ["Hf", 0.2819, 0.8767, 0.6647], ["Hf", 0.1903, 0.3857, 0.5876], ["O", 0.0307, 0.1425, 0.8191], ["O", 0.458, 0.703, 0.5428], ["O", 0.5524, 0.24, 0.9612], ["O", 0.5502, 0.1091, 0.8849], ["Ca", 0.2402, 0.0062, 0.477], ["O", 0.8788, 0.8846, 0.9849], ["Hf", 0.7418, 0.0292, 0.8944], ["O", 0.1539, 0.129, 0.8872], ["O", 0.85, 0.6124, 0.6272], ["O", 0.9573, 0.0001, 0.6128], ["Hf", 0.9661, 0.19, 0.5994], ["O", 0.0343, 0.344, 0.5556], ["Ca", 0.0683, 0.7997, 0.7439], ["Ca", 0.3852, 0.3956, 0.5115], ["Ca", 0.9439, 0.5444, 0.5664], ["O", 0.3127, 0.3869, 0.6383], ["O", 0.8708, 0.8641, 0.4344], ["Ca", 0.8594, 0.0684, 0.7889], ["O", 0.7708, 0.2236, 0.8792], ["O", 0.4579, 0.4327, 0.7575], ["Hf", 0.7516, 0.2427, 0.6638], ["O", 0.7145, 0.772, 0.7771], ["Ca", 0.3193, 0.5954, 0.6302], ["O", 0.253, 0.0292, 0.9556], ["Ca", 0.7566, 0.4967, 0.4674], ["Ca", 0.5074, 0.3634, 0.6214], ["Hf", 0.9092, 0.9929, 0.678], ["Ca", 0.2183, 0.2327, 0.943], ["Hf", 0.2501, 0.4647, 0.8875], ["O", 0.2334, 0.5066, 0.9498], ["O", 0.5331, 0.9671, 0.7801], ["Ca", 0.2305, 0.7233, 0.5383], ["O", 0.7417, 0.5816, 0.9573], ["Hf", 0.184, 0.0507, 0.8331], ["O", 0.691, 0.4772, 0.7865], ["Ca", 0.5316, 0.0645, 0.649], ["Hf", 0.3226, 0.3083, 0.775], ["Hf", 0.7594, 0.6155, 0.7504], ["Hf", 0.4959, 0.838, 0.5845], ["Ca", 0.3284, 0.5973, 0.7422], ["O", 0.5399, 0.512, 0.4677], ["O", 0.9187, 0.0364, 0.8888], ["O", 0.5691, 0.2749, 0.6862], ["O", 0.5602, 0.5744, 0.6182], ["Hf", 0.6992, 0.7058, 0.6405], ["O", 0.3191, 0.2573, 0.5575], ["O", 0.4145, 0.9387, 0.7053], ["O", 0.2556, 0.1618, 0.7395], ["O", 0.1236, 0.6155, 0.4329], ["Hf", 0.7436, 0.3652, 0.8364], ["O", 0.3704, 0.3757, 0.4357], ["Ca", 0.0728, 0.4847, 0.7892], ["O", 0.7115, 0.2248, 0.7891], ["O", 0.0995, 0.3675, 0.8908], ["Hf", 0.5968, 0.5833, 0.556], ["O", 0.236, 0.9227, 0.7823], ["O", 0.4334, 0.8751, 0.8551], ["O", 0.0971, 0.5143, 0.6226], ["O", 0.1459, 0.2031, 0.6115], ["O", 0.5584, 0.8507, 0.6436], ["O", 0.4607, 0.0125, 0.5748], ["O", 0.3654, 0.3577, 0.9917], ["O", 0.1878, 0.9962, 0.5442], ["Hf", 0.5572, 0.1255, 0.8184], ["O", 0.7596, 0.5257, 0.5337], ["Ca", 0.9972, 0.7701, 0.6244], ["O", 0.4357, 0.9755, 0.4608], ["Hf", 0.6118, 0.3315, 0.7436], ["O", 0.6516, 0.451, 0.8883], ["O", 0.769, 0.3821, 0.7085], ["O", 0.021, 0.0242, 0.4689], ["O", 0.7687, 0.2821, 0.4707], ["O", 0.2051, 0.4057, 0.7406], ["Ca", 0.4551, 0.9409, 0.9196], ["Ca", 0.9799, 0.9436, 0.5408], ["Ca", 0.0782, 0.9378, 0.9212], ["O", 0.2675, 0.5173, 0.5535], ["O", 0.1015, 0.8889, 0.6764], ["O", 0.6614, 0.6578, 0.7015], ["O", 0.2689, 0.4084, 0.8242], ["O", 0.937, 0.6055, 0.7404], ["O", 0.5166, 0.7198, 0.9498], ["O", 0.6138, 0.6571, 0.8517], ["Ca", 0.996, 0.249, 0.4925], ["O", 0.0539, 0.755, 0.9535], ["O", 0.6987, 0.9978, 0.8319], ["Hf", 0.288, 0.7666, 0.8276], ["O", 0.8198, 0.8345, 0.6642], ["Hf", 0.9866, 0.2253, 0.8771], ["O", 0.9221, 0.3701, 0.8334], ["Hf", 0.2895, 0.0938, 0.5816], ["Hf", 0.5886, 0.8233, 0.8245], ["O", 0.9621, 0.4463, 0.4595], ["O", 0.3482, 0.1294, 0.8175], ["O", 0.6202, 0.1211, 0.4351]]}, "structure_after_r2scan": {"lattice_angstrom": [[10.88, 0.0, 0.0], [0.0, 10.88, 0.0], [0.0, 0.0, 32.2]], "sites_fractional": [["Si", 0.9762, 0.9806, 0.4236], ["Si", 0.2707, 0.2744, 0.4222], ["Si", 0.0276, 0.5113, 0.4241], ["Si", 0.2197, 0.7335, 0.4259], ["Si", 0.5112, 0.0259, 0.4249], ["Si", 0.7267, 0.2241, 0.4257], ["Si", 0.484, 0.4857, 0.4248], ["Si", 0.7792, 0.7805, 0.4101], ["Si", 0.1284, 0.3761, 0.3794], ["Si", 0.3756, 0.1286, 0.3802], ["Si", 0.1214, 0.8749, 0.3814], ["Si", 0.3727, 0.6304, 0.3848], ["Si", 0.6237, 0.3725, 0.3821], ["Si", 0.8713, 0.1248, 0.3822], ["Si", 0.6158, 0.8804, 0.3808], ["Si", 0.8804, 0.6148, 0.3804], ["Si", 0.9993, 0.2488, 0.3391], ["Si", 0.2491, 0.0006, 0.3389], ["Si", 0.9999, 0.7526, 0.3378], ["Si", 0.2538, 0.5042, 0.3385], ["Si", 0.5, 0.2513, 0.3376], ["Si", 0.7508, 0.001, 0.3379], ["Si", 0.4973, 0.7477, 0.3391], ["Si", 0.747, 0.4969, 0.3386], ["Si", 0.125, 0.125, 0.2956], ["Si", 0.375, 0.375, 0.2956], ["Si", 0.125, 0.625, 0.2956], ["Si", 0.375, 0.875, 0.2956], ["Si", 0.625, 0.125, 0.2956], ["Si", 0.875, 0.375, 0.2956], ["Si", 0.625, 0.625, 0.2956], ["Si", 0.875, 0.875, 0.2956], ["Si", 0.0, 0.0, 0.2534], ["Si", 0.25, 0.25, 0.2534], ["Si", 0.0, 0.5, 0.2534], ["Si", 0.25, 0.75, 0.2534], ["Si", 0.5, 0.0, 0.2534], ["Si", 0.75, 0.25, 0.2534], ["Si", 0.5, 0.5, 0.2534], ["Si", 0.75, 0.75, 0.2534], ["Si", 0.125, 0.375, 0.2112], ["Si", 0.375, 0.125, 0.2112], ["Si", 0.125, 0.875, 0.2112], ["Si", 0.375, 0.625, 0.2112], ["Si", 0.625, 0.375, 0.2112], ["Si", 0.875, 0.125, 0.2112], ["Si", 0.625, 0.875, 0.2112], ["Si", 0.875, 0.625, 0.2112], ["Si", 0.0, 0.25, 0.1689], ["Si", 0.25, 0.0, 0.1689], ["Si", 0.0, 0.75, 0.1689], ["Si", 0.25, 0.5, 0.1689], ["Si", 0.5, 0.25, 0.1689], ["Si", 0.75, 0.0, 0.1689], ["Si", 0.5, 0.75, 0.1689], ["Si", 0.75, 0.5, 0.1689], ["Si", 0.125, 0.125, 0.1267], ["Si", 0.375, 0.375, 0.1267], ["Si", 0.125, 0.625, 0.1267], ["Si", 0.375, 0.875, 0.1267], ["Si", 0.625, 0.125, 0.1267], ["Si", 0.875, 0.375, 0.1267], ["Si", 0.625, 0.625, 0.1267], ["Si", 0.875, 0.875, 0.1267], ["Si", 0.0001, 0.0044, 0.0842], ["Si", 0.2477, 0.2483, 0.0832], ["Si", 0.0036, 0.4976, 0.0832], ["Si", 0.2501, 0.7479, 0.0838], ["Si", 0.5064, 0.994, 0.0843], ["Si", 0.7472, 0.2518, 0.0844], ["Si", 0.4986, 0.504, 0.0842], ["Si", 0.7535, 0.7447, 0.0839], ["Si", 0.1169, 0.3665, 0.0381], ["Si", 0.3828, 0.1226, 0.0439], ["Si", 0.1267, 0.8777, 0.0433], ["Si", 0.3689, 0.6186, 0.0392], ["Si", 0.6291, 0.3858, 0.0427], ["Si", 0.868, 0.1251, 0.0418], ["Si", 0.6286, 0.8649, 0.0406], ["Si", 0.8846, 0.627, 0.041], ["Si", 0.9603, 0.2626, 0.9947], ["Si", 0.2793, 0.9763, 0.0031], ["Si", 0.9886, 0.7752, 0.9989], ["Si", 0.2653, 0.4697, 0.9971], ["Si", 0.4877, 0.2723, 0.0048], ["Si", 0.7697, 0.9771, 1.0], ["Si", 0.4811, 0.7597, 0.9991], ["Si", 0.7752, 0.4885, 0.9994], ["O", 0.3066, 0.6071, 0.8649], ["O", 0.6333, 0.1955, 0.6116], ["O", 0.4298, 0.6908, 0.7905], ["O", 0.6501, 0.742, 0.5714], ["O", 0.8385, 0.3211, 0.6164], ["O", 0.299, 0.0465, 0.6449], ["Ca", 0.7135, 0.277, 0.5501], ["O", 0.9134, 0.9327, 0.7358], ["O", 0.5354, 0.2807, 0.8348], ["O", 0.3862, 0.875, 0.9889], ["Ca", 0.2026, 0.2311, 0.6793], ["O", 0.5328, 0.3906, 0.5477], ["O", 0.9209, 0.1641, 0.6675], ["O", 0.0186, 0.7353, 0.5527], ["O", 0.4731, 0.1714, 0.7604], ["O", 0.8651, 0.3756, 0.9844], ["O", 0.241, 0.7977, 0.4698], ["Hf", 0.6484, 0.6614, 0.9142], ["O", 0.2592, 0.694, 0.6893], ["Ca", 0.4851, 0.5021, 0.8271], ["O", 0.1645, 0.6508, 0.7872], ["O", 0.7142, 0.8228, 0.9055], ["O", 0.2182, 0.2273, 0.4664], ["O", 0.2994, 0.7881, 0.6074], ["Hf", 0.5467, 0.2754, 0.9007], ["O", 0.1731, 0.8683, 0.8631], ["O", 0.3741, 0.3319, 0.9019], ["Ca", 0.624, 0.8519, 0.7116], ["O", 0.0023, 0.1984, 0.9516], ["Hf", 0.3575, 0.0058, 0.7544], ["O", 0.7128, 0.0501, 0.6836], ["Ca", 0.9258, 0.469, 0.6632], ["O", 0.8804, 0.1356, 0.5437], ["O", 0.7118, 0.0296, 0.9575], ["Hf", 0.2639, 0.863, 0.6638], ["Hf", 0.1769, 0.3753, 0.5879], ["O", 0.0209, 0.1182, 0.8185], ["O", 0.4332, 0.6923, 0.5392], ["O", 0.5499, 0.2365, 0.961], ["O", 0.5423, 0.0866, 0.8862], ["Ca", 0.2419, 0.0069, 0.4781], ["O", 0.8842, 0.8839, 0.9878], ["Hf", 0.7364, 0.0069, 0.8959], ["O", 0.1473, 0.1133, 0.8865], ["O", 0.8418, 0.6036, 0.6206], ["O", 0.9445, 0.9868, 0.6103], ["Hf", 0.9528, 0.1772, 0.5988], ["O", 0.0221, 0.3319, 0.5562], ["Ca", 0.0543, 0.7725, 0.7385], ["Ca", 0.3634, 0.3648, 0.5101], ["Ca", 0.9362, 0.5383, 0.56], ["O", 0.2973, 0.3792, 0.6396], ["O", 0.8713, 0.8676, 0.4366], ["Ca", 0.8479, 0.0394, 0.7888], ["O", 0.764, 0.2023, 0.8774], ["O", 0.4467, 0.4121, 0.7586], ["Hf", 0.7354, 0.231, 0.6625], ["O", 0.6952, 0.7324, 0.7706], ["Ca", 0.2978, 0.5848, 0.6316], ["O", 0.2428, 0.0213, 0.9565], ["Ca", 0.7591, 0.4841, 0.4654], ["Ca", 0.4875, 0.3497, 0.6159], ["Hf", 0.8932, 0.9762, 0.6755], ["Ca", 0.2096, 0.2233, 0.9423], ["Hf", 0.2412, 0.4485, 0.887], ["O", 0.2275, 0.4931, 0.9495], ["O", 0.5269, 0.9475, 0.7759], ["Ca", 0.2181, 0.7018, 0.5331], ["O", 0.7268, 0.5615, 0.9588], ["Hf", 0.1761, 0.0298, 0.8329], ["O", 0.6792, 0.4537, 0.7853], ["Ca", 0.5203, 0.0487, 0.6461], ["Hf", 0.3118, 0.2886, 0.7756], ["Hf", 0.7465, 0.5762, 0.7417], ["Hf", 0.4774, 0.8215, 0.5814], ["Ca", 0.3149, 0.5756, 0.7416], ["O", 0.5464, 0.526, 0.4684], ["O", 0.9131, 0.0216, 0.8889], ["O", 0.5548, 0.259, 0.6856], ["O", 0.5447, 0.5603, 0.6107], ["Hf", 0.6853, 0.6884, 0.6328], ["O", 0.3164, 0.247, 0.5633], ["O", 0.401, 0.9172, 0.7037], ["O", 0.2426, 0.1422, 0.7403], ["O", 0.1261, 0.6178, 0.4366], ["Hf", 0.737, 0.3391, 0.8339], ["O", 0.3771, 0.3795, 0.4364], ["Ca", 0.0608, 0.4642, 0.7875], ["O", 0.7014, 0.1968, 0.7877], ["O", 0.0914, 0.3494, 0.8916], ["Hf", 0.576, 0.5692, 0.5469], ["O", 0.2273, 0.9028, 0.7825], ["O", 0.4279, 0.8593, 0.8504], ["O", 0.0885, 0.5118, 0.6203], ["O", 0.1315, 0.1946, 0.6129], ["O", 0.5461, 0.8324, 0.6399], ["O", 0.4416, 0.9979, 0.5753], ["O", 0.365, 0.3543, 0.9925], ["O", 0.1712, 0.9971, 0.5436], ["Hf", 0.5458, 0.0971, 0.819], ["O", 0.7478, 0.5122, 0.5313], ["Ca", 0.9835, 0.7635, 0.6192], ["O", 0.4403, 0.9821, 0.4646], ["Hf", 0.5959, 0.3074, 0.7439], ["O", 0.6449, 0.4284, 0.883], ["O", 0.7508, 0.377, 0.7081], ["O", 0.0246, 0.0317, 0.4674], ["O", 0.777, 0.278, 0.4693], ["O", 0.1963, 0.3861, 0.7403], ["Ca", 0.4149, 0.9276, 0.9148], ["Ca", 0.9696, 0.9376, 0.5368], ["Ca", 0.0677, 0.9275, 0.9231], ["O", 0.2508, 0.4965, 0.5494], ["O", 0.0831, 0.8765, 0.6741], ["O", 0.6524, 0.6328, 0.6934], ["O", 0.2555, 0.3878, 0.8242], ["O", 0.9255, 0.5823, 0.7346], ["O", 0.5116, 0.722, 0.9502], ["O", 0.5994, 0.6553, 0.8552], ["Ca", 0.9911, 0.2428, 0.4927], ["O", 0.055, 0.7465, 0.9564], ["O", 0.6852, 0.9647, 0.8332], ["Hf", 0.2765, 0.7477, 0.8263], ["O", 0.8016, 0.8209, 0.6594], ["Hf", 0.979, 0.2071, 0.8756], ["O", 0.9164, 0.3485, 0.8318], ["Hf", 0.2735, 0.0829, 0.5834], ["Hf", 0.573, 0.7957, 0.8153], ["O", 0.9681, 0.4518, 0.4649], ["O", 0.3412, 0.1054, 0.8182], ["O", 0.6218, 0.1224, 0.4366]]}, "definitions": "The barrier for holes is the channel's valence edge less the insulator's, and that for electrons is the insulator's conduction edge less the channel's. By our own rule, the glass's valence edge passes over one filled level for every 20 anions, which in oxides usually puts it 0.2 to 0.7 eV under the highest, and with nitrogen can put it further. Its conduction edge passes over up to as many empty levels that are spread over fewer than ten atoms.", "run_times": ["r²SCAN and HSE06 on the channel's crystal in our DFT code (8 atoms): 26 s on 16 vCPUs (Intel Xeon).", "melt, quench and vibrations of the glass with PET-MAD, 6 runs (105 atoms): 2,150 to 2,675 s each on 4 vCPUs (AMD EPYC).", "r²SCAN relaxation of the glass in our DFT code, 6 runs (105 atoms): 153 to 1,442 s each on 16 vCPUs (AMD EPYC, Intel Xeon).", "levels of the glass in our DFT code, once with HSE06 and twice with dielectric-dependent PBE0, 6 runs (105 atoms): 426 to 1,017 s each on 16 vCPUs (AMD EPYC, Intel Xeon).", "melt and quench of the insulator on the channel with PET-MAD, 10 runs (219 atoms): 526 to 1,757 s each on 16 vCPUs (AMD EPYC, Intel Xeon).", "r²SCAN relaxation of the stack in our DFT code, 10 runs (219 atoms): 156 to 546 s each on 16 vCPUs (AMD EPYC, Intel Xeon)."]}